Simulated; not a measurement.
{"formula": "K3CdH5", "space_group": "I4/mcm", "property": "elastic stiffness", "method": {"name": "r²SCAN, from the stresses under strains of about 1% with the atoms relaxed, at 0 K", "program": "dft", "known_error": "In our tests of r²SCAN on semiconductors and insulators without moments, the bulk modulus was typically 6% from the measured one (167 crystals), and the shear modulus 4%, mostly too high (57)."}, "notes": ["The constants are the independent ones, in Voigt's notation, with x along a and y in the plane of a and b.", "The first three moduli are a polycrystal's, as Hill's means of Reuss's and Voigt's bounds, and they give the sound speeds and the Debye temperature. The hydrostatic bulk modulus is a single crystal's, in the limit of zero pressure. The minimum conductivity is Cahill's estimate of what vibrations alone would carry in the same solid fully disordered, at high temperature, and isn't the crystal's.", "An elastically stable crystal can still have unstable vibrations.", "The remaining notes are on the crystal's structure and ground state.", "The gap in r²SCAN is typically 20 to 30% too narrow, by our tests."], "values": {"bulk_modulus_GPa": 16.9, "shear_modulus_GPa": 12.2, "young_modulus_GPa": 29.5, "poisson_ratio": 0.21, "elastically_stable": true, "elastic_constants_GPa": {"C11": 28.0, "C12": 7.5, "C13": 12.0, "C33": 34.7, "C44": 15.4, "C66": 11.9}, "density_g_per_cm3": 2.32, "hydrostatic_bulk_modulus_GPa": 16.7, "bulk_modulus_bounds_GPa": [16.7, 17.1], "shear_modulus_bounds_GPa": [11.9, 12.5], "universal_anisotropy_index": 0.26, "bulk_over_shear_modulus": 1.38, "young_moduli_along_x_y_z_GPa": [23.4, 23.4, 26.6], "linear_compressibilities_along_x_y_z_per_TPa": [24.1, 24.1, 12.2], "longitudinal_sound_speed_km_per_s": 3.78, "transverse_sound_speed_km_per_s": 2.3, "mean_sound_speed_km_per_s": 2.54, "debye_temperature_K": 285, "minimum_lattice_thermal_conductivity_W_per_m_K": 0.66}, "structure": {"cell": {"a": 7.592, "c": 11.686}, "sites": [["K", "4a", 0, 0, 0.25], ["K", "8h", 0.1798, 0.6798, 0], ["Cd", "4b", 0, 0.5, 0.25], ["H", "4c", 0, 0, 0], ["H", "16l", 0.1345, 0.6345, 0.3449]], "relaxed_in": "r²SCAN", "starting_structure": "a calculated one from the Alexandria database"}, "ground_state": {"method": "r²SCAN", "program": "dft", "energy_above_hull_meV_per_atom": 0, "magnetic_order": "none"}, "run_times": {"this_property": ["r²SCAN relaxation in a fixed cell for the elastic constants, 5 runs (18 atoms, 75 k-points): from 6 s (3 steps) to 19 s (5 steps) on 16 vCPUs (Intel Xeon), summing to 51 s."]}}